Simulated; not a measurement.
{"formula": "Li4Co3V(PO4)4", "space_group": "Pm", "property": "magnetic ground state among collinear orders", "method": {"name": "r²SCAN+U (U = 2.3 eV on Co and 1 eV on V)", "program": "dft", "known_error": "On oxides and halides with a U in our tests, it told rightly whether a magnet has a net moment or is an antiferromagnet in 158 of 184, missed measured ordered moments by 0.3 μB on average, and gave an order to 10 of 11 that really have none. Its competing phases and elements may have used any of our builds. Put on one zero, their energies agreed within 0.13 meV per atom in nine of ten, but about one magnetic run in fifty ended in another state."}, "notes": ["The moments are spins alone, and a site's is that within a sphere whose radius is about 0.4 of its atom's shortest bond.", "A label such as Co1 counts that element's sites, in the structure's order.", "In our tests on oxides, the gap in r²SCAN with a U missed measured ones by 0.5 eV on average, and was about as often too wide as too narrow."], "caution": "Some of these results are doubtful; see the notes after them.", "values": {"magnetic_order": "ferrimagnetic", "kind_of_order_is_decided_in_this_method": true, "net_moment_μB_per_formula_unit": 0.0, "site_moments_μB": {"Co1": 2.61, "Co2": 2.62, "Co3": -2.63, "V": -2.27}, "list_of_orders": [{"order": "the ground state's order (spins opposed in all of the Co1–V pairs at 3.83 Å, all of the Co2–Co3 pairs at 3.84 Å, all of the Co1–Co3 pairs at 5.39 Å and all of the Co2–V pairs at 5.43 Å)", "energy_meV_per_magnetic_atom": -13.8}, {"order": "spins opposed in all of the Co1–V pairs at 3.83 Å, all of the Co2–Co3 pairs at 3.84 Å, all of the Co1–Co3 pairs at 5.39 Å and none of the Co2–V pairs at 5.43 Å", "energy_meV_per_magnetic_atom": -13.7}, {"order": "spins opposed in all of the Co1–V pairs at 3.83 Å, all of the Co2–Co3 pairs at 3.84 Å, none of the Co1–Co3 pairs at 5.39 Å and all of the Co2–V pairs at 5.43 Å", "energy_meV_per_magnetic_atom": -12.5}, {"order": "Co opposed to V (spins opposed in all of the Co1–V pairs at 3.83 Å, none of the Co2–Co3 pairs at 3.84 Å, none of the Co1–Co3 pairs at 5.39 Å and all of the Co2–V pairs at 5.43 Å)", "energy_meV_per_magnetic_atom": -9.9}, {"order": "parallel spins", "energy_meV_per_magnetic_atom": 0}]}, "structure": {"cell": {"a": 4.705, "b": 5.947, "c": 10.218, "beta": 90.05}, "sites": [["Li", "2c", 0, 0.2487, 0], ["Li", "2c", 0.5044, 0.2519, 0.4949], ["Co", "1a", 0.5227, 0, 0.7754], ["Co", "1a", 0.9813, 0, 0.2765], ["Co", "1b", 0.4811, 0.5, 0.215], ["V", "1b", 0.0209, 0.5, 0.7204], ["P", "1a", 0.0937, 0, 0.5877], ["P", "1a", 0.418, 0, 0.0901], ["P", "1b", 0.5856, 0.5, 0.9033], ["P", "1b", 0.9194, 0.5, 0.3995], ["O", "1a", 0.2123, 0, 0.447], ["O", "1a", 0.2953, 0, 0.95], ["O", "1a", 0.7415, 0, 0.0937], ["O", "1a", 0.7706, 0, 0.5938], ["O", "1b", 0.2427, 0.5, 0.3955], ["O", "1b", 0.2622, 0.5, 0.9021], ["O", "1b", 0.7109, 0.5, 0.0426], ["O", "1b", 0.7971, 0.5, 0.5393], ["O", "2c", 0.2344, 0.2048, 0.6574], ["O", "2c", 0.2806, 0.2053, 0.1609], ["O", "2c", 0.7211, 0.294, 0.8318], ["O", "2c", 0.7813, 0.2947, 0.3284]], "relaxed_in": "r²SCAN+U (U = 2.3 eV on Co and 1 eV on V)", "starting_structure": "a calculated one from the Materials Project"}, "ground_state": {"method": "r²SCAN+U", "program": "dft", "energy_above_hull_meV_per_atom": 12}, "notes_on_the_results": {"notes": ["By their coarse meshes of k-points, the list's energies can be several meV off.", "The lowest calculated mixture of competing phases rests on the fitted energy of Co, with which that metal's compounds are usually off by 0.1 eV for each of its atoms, and seldom by over 0.3. Alloys and other metal-rich compounds of Co are left out in r²SCAN+U, and one of them might lower the mixture.", "Spins are opposed in all of the Co1–V pairs at 3.83 Å and in all of the Co2–Co3 pairs at 3.84 Å.", "This is the lowest state found from 35 collinear starts. The list's distances and energies, per Co or V atom, are from rougher runs with fewer k-points, on the structure relaxed from parallel spins. With the full k-points, and relaxed only where that promised a gain, this state lies 13.8 meV per Co or V atom below parallel spins. Relaxing this order promised next to no gain, so its structure is the one to which the parallel start relaxed. The list leaves out further states, from −12.4 up.", "The electrons with a U may settle in several states, and this is the lowest that a search found in this cell."]}}